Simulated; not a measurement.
{"formula": "BaCrO3", "space_group": "P6_3/mmc", "property": "electric field gradients and quadrupole couplings", "method": {"name": "r²SCAN+U (U = 1 eV on Cr)", "program": "dft", "known_error": "In our tests on 74 crystals, none a known magnet or with a U, 83 quadrupole couplings lay typically 10% from the measured ones, but small ones can be far off, and in four salts with nearly degenerate d orbitals Fe's Mössbauer splittings were mostly 1.6 to 3 times too large."}, "notes": ["The gradients are for atoms at rest. Vzz is the tensor's principal value of largest size. A coupling is the size of eQVzz/h, for the isotope's tabulated quadrupole moment Q (Stone, IAEA, INDC(NDS)-0833, 2021). A site's number counts its element's sites in the structure's order.", "The gradients are those of the magnetic state, whose order, uneven filling of the orbitals or slight distortion can give a site a gradient or an asymmetry that the structure's symmetry forbids. Where it makes a site's atoms differ, the largest is given. An NQR line leaves out the hyperfine field of that order, which would split it.", "The remaining notes are on the crystal's structure and ground state.", "r²SCAN+U can choose the wrong magnetic order, or give one to a crystal that really has none."], "caution": "The crystal's structure or ground state is in some doubt; see the notes after the results.", "values": {"sites": {"Ba1": {"Vzz_1e21_V_per_m2": 1.28, "asymmetry": 0.0, "isotope": "137Ba", "quadrupole_coupling_size_MHz": 7.32, "highest_NQR_line_MHz": 3.66}, "Ba2": {"Vzz_1e21_V_per_m2": 4.29, "asymmetry": 0.0, "isotope": "137Ba", "quadrupole_coupling_size_MHz": 24.5, "highest_NQR_line_MHz": 12.3}, "Cr1": {"Vzz_1e21_V_per_m2": 0.72, "asymmetry": 0.0, "isotope": "53Cr", "quadrupole_coupling_size_MHz": 2.63, "highest_NQR_line_MHz": 1.31}, "Cr2": {"Vzz_1e21_V_per_m2": 6.29, "asymmetry": 0.0, "isotope": "53Cr", "quadrupole_coupling_size_MHz": 22.8, "highest_NQR_line_MHz": 11.4}, "O1": {"Vzz_1e21_V_per_m2": -6.37, "asymmetry": 0.25, "Vzz_axis": "at right angles to c", "isotope": "17O", "quadrupole_coupling_size_MHz": 3.94, "highest_NQR_line_MHz": 1.17}, "O2": {"Vzz_1e21_V_per_m2": 6.07, "asymmetry": 0.3, "Vzz_axis": "towards a neighbouring Cr", "isotope": "17O", "quadrupole_coupling_size_MHz": 3.76, "highest_NQR_line_MHz": 1.11}}}, "structure": {"cell": {"a": 5.641, "c": 13.68}, "sites": [["Ba", "2b", 0, 0, 0.25], ["Ba", "4f", "1/3", "2/3", 0.0931], ["Cr", "2a", 0, 0, 0], ["Cr", "4f", "1/3", "2/3", 0.6534], ["O", "6h", 0.5213, 0.0426, 0.25], ["O", "12k", 0.1709, 0.3418, 0.5822]], "relaxed_in": "r²SCAN+U (U = 1 eV on Cr)", "starting_structure": "a calculated one from the Materials Project"}, "ground_state": {"method": "r²SCAN+U", "program": "dft", "energy_above_hull_meV_per_atom": 65, "magnetic_order": "ferrimagnetic", "kind_of_order_is_decided_in_this_method": false}, "notes_on_the_results": {"notes": ["By Löwdin's projections, O1's p orbital along the axis of Vzz holds 1.72 electrons, and the two across it 1.58 each on average; O2's p orbital along the axis of Vzz holds 1.56 electrons, and the two across it 1.68 each on average. These counts move charge from anions to cations, so they compare only between sites with like neighbours, and to about 0.03 electron. In our tests an imbalance of under 0.2 electron followed the gradient poorly.", "At Ba1, Ba2, Cr1 and Cr2, a coarser mesh of k-points may change the gradient by up to a quarter, or by 0.04 × 10²¹ V/m² where it is small.", "The remaining notes are on the crystal's structure and ground state.", "The Cr ions lie on a symmetry axis and, by a rough count from the net moment, may have their d level partly filled, and no run started from a Jahn–Teller distortion that alternates from ion to ion. So r²SCAN+U could have missed a gap that needs such a distortion, or an order of the orbitals or charges.", "The electrons with a U may settle in several states, and this is the lowest that a search found in this cell.", "The crystal comes out as a metal with its U, which suits insulators: a U favours moments, and an order of charges or orbitals that would open a gap can be missed."]}, "run_times": {"this_property": ["r²SCAN+U single point with electric field gradients, 2 runs (30 atoms, spin-polarised): 29 s (192 k-points) and 46 s (324 k-points) on 16 vCPUs (AMD EPYC).", "r²SCAN+U single point (30 atoms, 324 k-points, spin-polarised): 67 s on 16 vCPUs (AMD EPYC).", "Together these used 38 vCPU-minutes."]}}